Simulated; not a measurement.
{"formula": "Zn2GeTe4", "space_group": "I-42m", "property": "Seebeck coefficient against doping and temperature", "of": {"carriers": "electrons"}, "method": {"name": "Boltzmann equation at a constant relaxation time, on r²SCAN's bands with spin–orbit coupling and without rVV10", "program": "The DFT code and BoltzTraP2 26.3.1", "known_error": "In our tests on 18 doped crystals with gaps under 1 eV in r²SCAN, it missed 76 measured coefficients by 24 μV/K in the median, and nine in ten by under 100."}, "notes": ["BoltzTraP2 interpolated the bands from 173 k-points that symmetry leaves distinct, and misses further points near the edges by about 1 meV.", "Each mass is that of one parabolic band with as many electrons and the same conductivity or Seebeck coefficient. Those are of the electrons alone, and count the undoped crystal's own among them.", "The values without an axis are for grains of all orientations side by side.", "While one sign of carrier conducts, the coefficient depends on how the relaxation time changes with energy, and not on its length. The second set of values has scattering in proportion to the density of states, which in doped crystals missed measurements by more, nearly always falling short, and sometimes had the wrong sign.", "Doping only moves the Fermi level in the static crystal's bands, which is crude at 10²¹ per cm³. Phonon drag and polarons are left out, and whether the crystal can be so doped or so heated isn't calculated.", "The remaining notes are on the crystal's structure and ground state.", "Without spin–orbit coupling, a narrow gap in r²SCAN+rVV10 of a compound of Sb, Te, Hg or Tl can be too wide as well as too narrow.", "With spin–orbit coupling a gap in r²SCAN+rVV10 is usually too narrow, so it needn't be nearer the real one than the gap without."], "caution": "Some of these results are doubtful; see the notes after them.", "structure": {"cell": {"a": 6.056, "c": 11.534}, "sites": [["Zn", "4d", 0, 0.5, 0.25], ["Ge", "2a", 0, 0, 0], ["Te", "8i", 0.2398, 0.2398, 0.3828]], "relaxed_in": "r²SCAN+rVV10", "starting_structure": "a calculated one, made by putting other elements into a structure from the Materials Project or the Crystallography Open Database and relaxing it with the learned potential PET-OMat"}, "values": {"net_doping_per_cm3": [1e+18, 1e+19, 1e+20, 1e+21], "seebeck_coefficient_microvolt_per_K": {"300 K": [-402, -212, -82, -33], "600 K": [-409, -319, -160, -68], "900 K": [-40, -301, -220, -96]}, "seebeck_coefficient_with_scattering_by_density_of_states_microvolt_per_K": {"300 K": [-349, -162, -27, 12], "600 K": [-388, -241, -73, 7], "900 K": [-149, -251, -118, -8]}, "seebeck_coefficient_by_axis_microvolt_per_K": {"a": {"300 K": [-403, -213, -82, -38], "600 K": [-417, -321, -163, -75], "900 K": [-68, -314, -227, -105]}, "c": {"300 K": [-399, -210, -80, -16], "600 K": [-387, -313, -152, -39], "900 K": [29, -265, -202, -63]}}, "conductivity_over_relaxation_time_1e18_per_ohm_m_s": {"300 K": [0.054, 0.53, 4.8, 34], "600 K": [0.059, 0.49, 4.6, 32], "900 K": [0.31, 0.53, 4.1, 29]}, "conductivity_over_relaxation_time_by_axis_1e18_per_ohm_m_s": {"a": {"300 K": [0.058, 0.58, 5.2, 40], "600 K": [0.064, 0.54, 5.0, 38], "900 K": [0.33, 0.58, 4.6, 35]}, "c": {"300 K": [0.046, 0.45, 3.9, 23], "600 K": [0.049, 0.41, 3.7, 20], "900 K": [0.27, 0.43, 3.2, 18]}}, "undoped_seebeck_coefficient_microvolt_per_K": {"300 K": -18, "600 K": 15, "900 K": 20}, "undoped_seebeck_coefficient_with_scattering_by_density_of_states_microvolt_per_K": {"300 K": -369, "600 K": -197, "900 K": -112}, "undoped_seebeck_coefficient_by_axis_microvolt_per_K": {"a": {"300 K": -57, "600 K": -10, "900 K": -8}, "c": {"300 K": 70, "600 K": 72, "900 K": 88}}, "undoped_conductivity_over_relaxation_time_1e18_per_ohm_m_s": {"300 K": 8.3e-05, "600 K": 0.031, "900 K": 0.3}, "undoped_conductivity_over_relaxation_time_by_axis_1e18_per_ohm_m_s": {"a": {"300 K": 8.6e-05, "600 K": 0.033, "900 K": 0.32}, "c": {"300 K": 7.7e-05, "600 K": 0.028, "900 K": 0.27}}, "undoped_carriers_of_each_sign_per_cm3": {"300 K": 800000000000000.0, "600 K": 3.2e+17, "900 K": 3.5e+18}, "fermi_level_above_the_conduction_band_bottom_eV": {"300 K": [-0.06, 0.01, 0.14, 0.4], "600 K": [-0.17, -0.05, 0.11, 0.38], "900 K": [-0.21, -0.13, 0.06, 0.35]}, "conductivity_mass_in_electron_masses": {"300 K": [0.52, 0.53, 0.59, 0.83], "600 K": [0.57, 0.57, 0.61, 0.88], "900 K": [0.64, 0.64, 0.68, 0.96]}, "seebeck_mass_in_electron_masses": {"300 K": [0.49, 0.49, 0.62, 1.1], "600 K": [0.59, 0.6, 0.72, 1.2], "900 K": [0.74, 0.74, 0.83, 1.1]}, "highest_power_factor_over_relaxation_time_1e10_W_per_m_K2_s": {"300 K": 4.7, "600 K": 16, "900 K": 29}, "doping_at_that_power_factor_per_cm3": {"300 K": 3e+20, "600 K": 5e+20, "900 K": 6e+20}, "seebeck_coefficient_at_that_power_factor_microvolt_per_K": {"300 K": -59, "600 K": -93, "900 K": -121}, "with_a_coefficient_of_at_least_100_microvolt_per_K": {"highest_power_factor_over_relaxation_time_1e10_W_per_m_K2_s": {"300 K": 2.9, "600 K": 16}, "doping_at_that_power_factor_per_cm3": {"300 K": 6e+19, "600 K": 4e+20}, "seebeck_coefficient_at_that_power_factor_microvolt_per_K": {"300 K": -101, "600 K": -100}}, "gap_of_these_bands_eV": 0.5}, "ground_state": {"method": "r²SCAN+rVV10", "program": "dft", "energy_above_hull_meV_per_atom": 17, "magnetic_order": "none"}, "notes_on_the_results": {"notes": ["The undoped crystal's own electrons and holes change the coefficient by 10 μV/K or more up to 10¹⁸ per cm³ at 600 K and up to 10¹⁹ at 900 K, and the second set's often at heavier doping and lower temperature too. Those values hang on the gap, and on giving electrons and holes the same relaxation time. r²SCAN usually makes a gap too narrow. HSE06 gives these bands a gap of 0.88 eV.", "The bands have a gap of 0.50 eV, against a gap of 0.73 eV without spin–orbit coupling.", "Within 0.3 eV of their bottom, the conduction bands have minima at the zone-boundary point k = (0, 0, 1) (one valley) and at the zone-boundary point k = (0.5, 0.5, 0) (2 valleys, 0.17 eV higher). Here k is in the reciprocal axes of the conventional cell. Valleys with a barrier of under 15 meV between them count as one.", "The undoped values hang on the gap, and the coefficient above all on the assumption that electrons and holes have the same relaxation time. At 600 and 900 K the two sets disagree even in its sign, so the bands alone don't settle it. At 300 K they hold only for a perfect crystal, since a real one's defects can outnumber so few carriers.", "The highest power factor is sought among the dopings of 10¹⁷ to 10²¹ per cm³ that give the coefficient the carriers' own sign, and leave the Fermi level within 0.5 eV of the gap. At 300 and 600 K its coefficient is under 100 μV/K in size, so the carriers' own conduction of heat would leave a poor thermoelectric."]}, "run_times": {"this_property": ["r²SCAN single point, 2 runs (7 atoms): 7 s (200 k-points) and 8 s (75 k-points) on 4 vCPUs (AMD EPYC).", "r²SCAN single point with band energies, 2 runs (7 atoms, 5×5×5 k-mesh): 10 s (bands at 10 k-points) and 19 s (bands at 70 k-points) on 4 vCPUs (Intel Xeon 6975P-C).", "r²SCAN+SOC single point with band energies, 4 runs (7 atoms, 5×5×5 k-mesh): from 8 s (bands at 7 k-points) to 31 s (bands at 100 k-points) on 16 vCPUs (AMD EPYC), summing to 74 s.", "BoltzTraP2, band interpolation and Boltzmann transport (7 atoms, 8 bands, 173 irreducible k-points): 8 s on 4 vCPUs (Intel Xeon).", "BoltzTraP2, band interpolation and search for valleys (7 atoms, 8 bands, 173 irreducible k-points): 8 s on 4 vCPUs (Intel Xeon).", "Together these used 24 vCPU-minutes."]}}